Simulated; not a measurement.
{"formula": "Sr7Mn7O20", "space_group": "P2/m", "property": "relaxed structure and formation energy", "method": {"name": "r²SCAN+U (U = 1.7 eV on Mn)", "program": "dft", "known_error": "On oxides and halides with a U in our tests, it missed measured formation enthalpies by 0.03 eV per atom and volumes by 1% on average. Its competing phases and elements may have used any of our builds. Put on one zero, their energies agreed within 0.13 meV per atom in nine of ten, but about one magnetic run in fifty ended in another state."}, "notes": ["A learned potential took the relaxation's first steps, and DFT finished it. No distortion of lower symmetry was looked for, except any that an order of spins or orbitals brings, so the crystal may be unstable against one.", "The hull is built from a list of measured and predicted phases of these elements, in the same method. Most of those were relaxed by a learned potential and then loosely by DFT, which in a few left the potential's cell as it was.", "The energies of the metals with a U, and of O₂, F₂ and Cl₂, each have a shift that is fitted to measured formation enthalpies.", "A label such as Sr1 counts that element's sites, in the structure's order.", "The formation energy is relative to fcc Sr (ferromagnetic in r²SCAN, unlike the real metal; the moments lower that metal by about 8 meV per Sr atom), Mn's fitted energy and O₂'s fitted energy.", "In our tests on oxides, the gap in r²SCAN with a U missed measured ones by 0.5 eV on average, and was about as often too wide as too narrow.", "r²SCAN+U can choose the wrong magnetic order, or give one to a crystal that really has none."], "caution": "Some of these results are doubtful; see the notes after them.", "structure": {"cell": {"a": 8.52, "b": 3.798, "c": 12.201, "beta": 98.78}, "sites": [["Sr", "1a", 0, 0, 0], ["Sr", "2m", 0.1449, 0, 0.7164], ["Sr", "2m", 0.2668, 0, 0.4222], ["Sr", "2m", 0.4263, 0, 0.1415], ["Mn", "1f", 0, 0.5, 0.5], ["Mn", "2n", 0.1405, 0.5, 0.2133], ["Mn", "2n", 0.2865, 0.5, 0.9291], ["Mn", "2n", 0.4289, 0.5, 0.6443], ["O", "1c", 0, 0, 0.5], ["O", "1e", 0.5, 0.5, 0], ["O", "2m", 0.1391, 0, 0.2157], ["O", "2m", 0.2854, 0, 0.9309], ["O", "2m", 0.4386, 0, 0.624], ["O", "2n", 0.0543, 0.5, 0.3543], ["O", "2n", 0.0703, 0.5, 0.862], ["O", "2n", 0.2202, 0.5, 0.0796], ["O", "2n", 0.2219, 0.5, 0.5595], ["O", "2n", 0.3513, 0.5, 0.2976], ["O", "2n", 0.355, 0.5, 0.7891]], "relaxed_in": "r²SCAN+U (U = 1.7 eV on Mn)", "before_relaxation": {"source": "a calculated one from the Materials Project", "space_group": "P2/m", "cell": {"a": 8.681, "b": 3.883, "c": 12.444, "beta": 98.91}, "sites": [["Sr", "1a", 0, 0, 0], ["Sr", "2m", 0.1399, 0, 0.7171], ["Sr", "2m", 0.2657, 0, 0.4233], ["Sr", "2m", 0.4253, 0, 0.1382], ["Mn", "1f", 0, 0.5, 0.5], ["Mn", "2n", 0.1431, 0.5, 0.2147], ["Mn", "2n", 0.2858, 0.5, 0.9293], ["Mn", "2n", 0.4265, 0.5, 0.6476], ["O", "1c", 0, 0, 0.5], ["O", "1e", 0.5, 0.5, 0], ["O", "2m", 0.1392, 0, 0.2178], ["O", "2m", 0.2857, 0, 0.9305], ["O", "2m", 0.4398, 0, 0.6215], ["O", "2n", 0.0495, 0.5, 0.3532], ["O", "2n", 0.068, 0.5, 0.8647], ["O", "2n", 0.2261, 0.5, 0.082], ["O", "2n", 0.2268, 0.5, 0.5564], ["O", "2n", 0.3517, 0.5, 0.3054], ["O", "2n", 0.3566, 0.5, 0.7858]]}}, "values": {"formation_energy_eV_per_atom": -2.544, "energy_above_hull_meV_per_atom": 23, "band_gap_eV": 0.87, "density_g_per_cm3": 5.61, "volume_Å3_per_atom": 11.48, "magnetic_order": "antiferromagnetic", "kind_of_order_is_decided_in_this_method": true, "net_moment_μB_per_formula_unit": 0.0, "dimensions_of_bonding": 3, "is_polar": false, "nearest_neighbours_Å": {"Mn–O": 1.86, "Sr–O": 2.59}, "neighbours": {"Sr1 and Sr2": "12 O at 2.60 to 2.90 Å [SrO₁₂ cuboctahedron]", "Sr3": "10 O at 2.59 to 2.67 Å", "Sr4": "12 O at 2.62 to 2.92 Å [SrO₁₂ cuboctahedron]", "Mn1, Mn2 and Mn3": "6 O at 1.86 to 2.00 Å [MnO₆ octahedron]", "Mn4": "5 O (2 at 1.90, 2 at 1.92 and 1 at 1.96 Å) [MnO₅ square pyramid]", "O1, O2, O3, O4, O5, O6, O7, O8, O9, O10 and O11": "2 Mn at 1.86 to 2.00 Å (164 to 180° apart) and 4 Sr at 2.59 to 2.92 Å"}, "shortest_distances_of_other_pairs_Å": {"Sr–Mn": 3.21, "Sr–Sr": 3.65, "Mn–Mn": 3.78}, "lowest_mixture_of_other_formulas": [{"formula": "SrMnO3", "space_group": "C222_1", "share_of_atoms": 0.735, "formation_energy_eV_per_atom": -2.551, "structure_is_from": "the Materials Project"}, {"formula": "Sr2Mn2O5", "space_group": "Pbam", "share_of_atoms": 0.265, "formation_energy_eV_per_atom": -2.611, "structure_is_from": "the Materials Project"}], "energy_above_that_mixture_meV_per_atom": 23}, "notes_on_the_results": {"notes": ["Through their 12 O, Sr1, Sr2 and Sr4 each share faces with 6 Sr and 8 Mn, and corners with 12 Sr. Through its 10 O, Sr3 shares faces with 5 Sr and 4 Mn, edges with 1 Sr and 4 Mn, and corners with 10 Sr. Through their 6 O, Mn1 to Mn3 each share faces with 8 Sr, and corners with 6 Mn (Mn–O–Mn 169 to 180°). Through its 5 O, Mn4 shares faces with 4 Sr, edges with 4 Sr, and corners with 5 Mn (Mn–O–Mn 164 to 179°).", "No other structure of this formula was found to lie lower.", "Occupations of the d shells' natural orbitals, out of 1 for each spin, with U = 1.7 eV on Mn: Mn1, majority 0.99 × 3, 0.48, 0.44 and minority 0.31, 0.30, 0.17, 0.16 × 2; Mn2, majority 0.99 × 3, 0.50, 0.44 and minority 0.30 × 2, 0.16 × 3; Mn3, majority 0.99 × 3, 0.58, 0.45 and minority 0.29, 0.26, 0.16, 0.15 × 2; Mn4, majority 0.99 × 3, 0.90, 0.43 and minority 0.26, 0.16, 0.13, 0.12, 0.11.", "The electrons with a U may settle in several states, and this is the lowest that a search found in this cell.", "Whether the band gap is direct is left open, since the calculated cell, of 68 atoms, is nearly 14 copies of a smaller one, whose bands it folds together."]}, "run_times": {"relaxation_and_ground_state": ["The learned potential PET-OMat, first guess at the structure, which DFT may not use (34 atoms): 11 s on 4 vCPUs (AMD EPYC).", "r²SCAN+U single point, 71 runs (spin-polarised): from 10 s (34 atoms, 24 k-points) to 57 s (68 atoms, 30 k-points, light settings) on 16 vCPUs, summing to 27 min.", "r²SCAN+U search for the lowest filling of the orbitals (34 atoms, 8 k-points, spin-polarised, light settings): 4.0 min on 4 vCPUs (Intel Xeon).", "r²SCAN+U search for the lowest filling of the orbitals (68 atoms, 6 k-points, spin-polarised, light settings): 17 s on 16 vCPUs (AMD EPYC).", "r²SCAN+U relaxation, 5 runs (spin-polarised): from 59 s (68 atoms, 32 k-points, 7 steps) to 94 s (34 atoms, 96 k-points, 9 steps) on 16 vCPUs, summing to 6.0 min.", "r²SCAN+U single point with band energies, 3 runs (68 atoms, 60 k-points, spin-polarised): from 49 s (bands at 11 k-points) to 99 s (bands at 76 k-points) on 16 vCPUs (AMD EPYC), summing to 3.8 min.", "Together these used 10 vCPU-hours."]}}